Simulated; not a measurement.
{"formula": "SnTe", "space_group": "Fm-3m", "property": "the elastic constants, and the bulk, shear and Young's moduli", "method": {"name": "small strains, starting from the crystal as relaxed in revPBE", "program": "our DFT code", "run_in": "revPBE", "as_run": ["Our DFT code strained the relaxed crystal, in revPBE."], "in_general": "The cell is strained slightly along each independent direction, its atoms are relaxed, and the elastic constants are read from the stresses, in the ground state's own method and magnetic order. The moduli are Hill's means for a dense polycrystal at 0 K. They say how a perfect crystal gives at first, and nothing of when it yields or breaks. Our DFT code, VASP or ABINIT gives the forces and stresses, and our own scripts fit the constants to them. Outside our DFT code they also relax the atoms, and they correct VASP's stress for its cutoff."}, "notes": ["Our DFT code strained the relaxed crystal, in revPBE."], "values": {"bulk_modulus_in_GPa": 37, "shear_modulus_in_GPa": 26, "Young's_modulus_in_GPa": 64}, "structure": {"cell": {"a": 6.465}, "sites": [["Sn", "4a", 0, 0, 0], ["Te", "4b", 0.5, 0.5, 0.5]], "relaxed_in": "revPBE", "starting_structure": "a measured one from the Crystallography Open Database"}, "notes_on_the_results": {"notes": ["Elastic constants in GPa (atoms relaxed under strains of about 1%): C₁₁ = 105, C₁₂ = 3.3, C₄₄ = 16.4.", "A polycrystal, by Hill's mean: bulk modulus 37.2 GPa, shear modulus 26.4 GPa, Young's modulus 64.0 GPa, Poisson's ratio 0.21."]}, "run_times": {"this_calculation": ["Our DFT code, revPBE relaxation in a fixed cell for the elastic constants, 2 runs (2 atoms, 18×18×18 k-mesh, 1 step): 4 to 9 s each on 16 vCPUs (Intel Xeon)."]}}